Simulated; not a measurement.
{"formula": "Rh2Si", "space_group": "Pnma", "property": "relaxed structure and ground state", "method": {"name": "BLYP", "program": "dft", "in_general": "The crystal is relaxed with density functional theory in a plane-wave PAW code, using BLYP, a GGA functional, with spin. DFT starts from a learned potential's guess (PET-MAD or PET-OMat) where that lies near the starting structure, and from the starting structure too where the guess goes far. A few collinear magnetic orders are tried wherever a moment survives, and the relaxation keeps the starting symmetry unless such an order lowers it. All this is at 0 K, for perfectly ordered crystals, without zero-point energy, spin–orbit coupling, a Hubbard U or long-range dispersion forces."}, "values": {"volume_Å3_per_atom": 14.26, "density_g_per_cm3": 9.08, "formation_energy_eV_per_atom": -0.551, "band_gap_eV": 0.0, "magnetic_order": "none"}, "structure": {"cell": {"a": 5.803, "b": 4.002, "c": 7.37}, "sites": [["Rh", "4c", 0.0229, 0.25, 0.1815], ["Rh", "4c", 0.1485, 0.25, 0.5736], ["Si", "4c", 0.2347, 0.25, 0.8935]], "relaxed_in": "BLYP", "starting_structure": "a calculated one from the Materials Project", "before_relaxation": {"space_group": "Pnma", "cell": {"a": 5.457, "b": 3.926, "c": 7.376}, "sites": [["Rh", "4c", 0.027, 0.25, 0.1964], ["Rh", "4c", 0.159, 0.25, 0.5699], ["Si", "4c", 0.2232, 0.25, 0.8937]]}}, "notes_on_the_results": {"notes": ["Relaxed Rh₂Si: space group Pnma, 12 atoms in the primitive cell, 14.26 Å³ per atom, 9.08 g/cm³", "Neighbours: Rh1 has 5 Si (1 at 2.45, 2 at 2.56 and 2 at 2.90 Å) and 8 Rh at 2.87 to 3.07 Å. Rh2 has 4 Si (2 at 2.41 and 2 at 2.49 Å) and 8 Rh at 2.86 to 2.98 Å. Si has 9 Rh (7 at 2.41 to 2.56 and 2 at 2.90 Å). The shortest Si–Si distance is 3.59 Å.", "Formation energy: −0.551 eV per atom, from fcc Rh (space group Fm-3m) and Si (space group Fd-3m).", "Magnetism: no moments. No lower state came from starting with parallel or opposed spins.", "Band gap (BLYP): none, so it is a metal. The density of states at the Fermi level, averaged over about 0.1 eV, is 0.86 per eV per atom."]}, "run_times": {"this_calculation": ["BLYP single point, 11 runs (12 atoms): from 6 s (60 k-points, spin-polarised) to 20 s (200 k-points, spin-polarised, light settings) on 4 vCPUs (AMD EPYC), summing to 2.1 min.", "BLYP relaxation (12 atoms, 240 k-points, 8 steps): 8 s on 16 vCPUs (AMD EPYC).", "BLYP single point with band energies (12 atoms, 280 k-points, bands at 212 k-points): 6 s on 16 vCPUs (AMD EPYC).", "Together these used 12 vCPU-minutes."]}}